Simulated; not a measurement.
{"property": "binding energies and charge levels of a defect pair", "host": "β-Ga₂O₃", "formula": "Ga2O3", "space_group": "C2/m", "defect": "a vacancy of O next to a vacancy of O", "symbol": "v_O–v_O", "method": "The defects' values and the gaps are calculated by DFT, and not measured. The main ones are the hybrid HSE06's, with PBE0's and r²SCAN's beside them where those were obtained. The program is the DFT code, a plane-wave PAW code, at 420 eV, with one mean-value k-point in each supercell. In every functional the cell is held at r²SCAN's lattice, and the host's sites and the distances between them are r²SCAN's. At each charge r²SCAN relaxed many starts in the small cell (sites, bonds made or broken, spins and random moves), and the best of those in the main cell. HSE06 then relaxed the best few at the charges that might be stable, with further starts where a carrier might settle on one atom. PBE0, whose gap is wider, relaxed HSE06's lowest states again. Charged cells have Kumagai and Oba's correction (Phys. Rev. B 89, 195205), by our own code, with the static permittivity. Band edges are the perfect crystal's in the same functional, a hybrid's from a coarse mesh plus r²SCAN's change to a fine one, and they aren't shifted to the measured gap. A state of the pair counts only if its parts' own sites are within 1.33 times the shortest distance between such sites, or a guest that has left its site is itself that near. A charge that had seemed stable with them further apart had a second search, for nearest pairs alone. Some of the pair's states weren't run in PBE0 or the large cell. A hybrid's band edges have the atoms where its own relaxed perfect supercell has them. As a check of the size, r²SCAN's lowest structures were relaxed again in the large cell. There is no spin–orbit coupling, dispersion term or vibrational energy. Each run's spin is collinear and fixed. Open shells with no net spin were tried only on dangling bonds in a covalent crystal, or where some moments had turned over by themselves. Holes on separate anions were mostly tried only with parallel spins, so their net spin is undecided.", "known_error": "Against 60 measured levels of pairs, most of them in Si and none a deep one in an oxide, this method's HSE06 missed by 0.09 eV on average and by at most 0.42, so close levels or spins may be in the wrong order, and 14 of the 60 came out metastable or at or beyond a band's edge. Against 18 measured binding energies HSE06 missed by 0.21 eV on average and by at most 0.74, nearly always binding too strongly. Other functionals' values weren't checked against measurements. Levels in wide-gap oxides and nitrides are probably less sure, since they move with the share of exact exchange. The large cell moved about 95% of r²SCAN's levels and bindings by 0.09 eV or less, though it tends to move a layered host's further. Searching 61 defects again, with three times the random moves, found a lower state in HSE06 for 5 of them, by 0.2 to 0.5 eV, and at 7 of 183 stable charges.", "definitions": "The two parts are nearest neighbours of their kinds of site, and an interstitial lies beside its partner or on an atom beside it. A binding energy is the separate parts' energy less the pair's, so it's positive where they attract. At a fixed charge the parts share it in the cheapest way that their counted states allow, which may leave a hole (h⁺) or an electron (e⁻) to the crystal. At a given Fermi level each has its own stable charge, and electrons come and go at that level. A neutral defect is the lowest of its neutral state and its charged ones with their carriers given to the crystal, at the band's edge or self-trapped. Each charge has the lowest sites, shape and spin that were found for it, so a level may join states on unlike sites. Levels are thermodynamic. Stable charges, structures and unlabelled values are HSE06's. A level at or just beyond an edge is of a localised state, and may lie inside the real gap, above all where HSE06's is too narrow. Another functional's values are for the same charges, from its own valence band, and may lie outside its own gap. They're left out where no such state was obtained in it, or its lowest isn't counted. A state isn't counted if a carrier has over 30% of its weight spread on the far half of the atoms, so shallow, hydrogen-like levels are missing, and such a donor or acceptor shows as charged across the gap. Nor is one in which the host breaks down at an extreme charge, by joining its anions with more holes than the parts bring or by further atoms leaving their sites, though most that have a milder charge's shape do count, as do most pairs with v_O at +2. Such states weren't searched in full. Where a note says that a state is so much lower as another defect, with its parts further apart or in a distorted cell, that is before any charge correction. A state's energy is its cell's less the perfect cell's, with its electrons exchanged at the valence band's top and no reservoir for its atoms. Its nearest atoms are in Å from its middle. An atom's moment is the spin in its share of the cell, which can be a neighbour's dangling bond's. A small v is a vacancy.", "notes_with_values_in_HSE06_unless_they_name_another_method": ["Some of these results are doubtful; see the notes after them."], "band_gap_eV": {"HSE06": 4.2, "PBE0": 4.91, "r2SCAN": 3.03}, "binding_energies": {"at_fixed_charge": [{"reaction": "v_O(+2) + v_O(+2) → v_O–v_O(+4)", "binding_eV": {"HSE06": -1.08, "r2SCAN": -1.1}}, {"reaction": "v_O(0) + v_O(+2) → v_O–v_O(+2)", "binding_eV": {"HSE06": 0.5, "PBE0": 0.51, "r2SCAN": 0.55, "r2SCAN_in_the_large_cell": 0.55}}, {"reaction": "v_O(0) + v_O(0) → v_O–v_O(0)", "binding_eV": {"HSE06": 0.14, "PBE0": 0.14, "r2SCAN": 0.14, "r2SCAN_in_the_large_cell": 0.14}}], "by_fermi_level_in_HSE06": [{"fermi_level": "the host's own trapped hole's", "reaction": "v_O(+2) + v_O(+2) → v_O–v_O(+4)", "binding_eV": {"HSE06": -1.08}}, {"fermi_level": "mid-gap", "reaction": "v_O(+2) + v_O(+2) + 2 e⁻ → v_O–v_O(+2)", "binding_eV": {"HSE06": -0.82}}, {"fermi_level": "the conduction band's bottom", "reaction": "v_O(0) + v_O(0) → v_O–v_O(0)", "binding_eV": {"HSE06": 0.14}}], "between_neutral_defects_in_HSE06": {"binding_eV": {"HSE06": 0.14}, "with_their_carriers_in_the_crystal": []}}, "stable_charges_in_HSE06": [4, 2, 0], "charge_transition_levels": [{"transition": "(+4/+2)", "above_valence_band_eV": {"HSE06": 1.97, "r2SCAN": 0.97}, "below_conduction_band_in_HSE06_eV": 2.23}, {"transition": "(+2/0)", "above_valence_band_eV": {"HSE06": 2.94, "PBE0": 3.32, "r2SCAN": 2.01, "r2SCAN_in_the_large_cell": 1.99}, "below_conduction_band_in_HSE06_eV": 1.26}], "levels_of_metastable_charges_between": [{"transition": "(+4/+3)", "above_valence_band_eV": {"HSE06": 2.54, "r2SCAN": 1.45}, "below_conduction_band_in_HSE06_eV": 1.66}, {"transition": "(+3/+2)", "above_valence_band_eV": {"HSE06": 1.4, "r2SCAN": 0.49}, "below_conduction_band_in_HSE06_eV": 2.8}, {"transition": "(+2/+1)", "above_valence_band_eV": {"HSE06": 3.45, "r2SCAN": 2.48}, "below_conduction_band_in_HSE06_eV": 0.75}, {"transition": "(+1/0)", "above_valence_band_eV": {"HSE06": 2.43, "r2SCAN": 1.53}, "below_conduction_band_in_HSE06_eV": 1.76}], "parts_alone": {"v_O": {"stable_charges_in_HSE06": [2, 0], "charge_transition_levels": [{"transition": "(+2/0)", "above_valence_band_eV": {"HSE06": 2.76, "PBE0": 3.14, "r2SCAN": 1.8, "r2SCAN_in_the_large_cell": 1.79}, "below_conduction_band_in_HSE06_eV": 1.44}], "levels_of_metastable_charges_between": [{"transition": "(+2/+1)", "above_valence_band_eV": {"HSE06": 3.31, "PBE0": 3.69, "r2SCAN": 2.27, "r2SCAN_in_the_large_cell": 2.26}, "below_conduction_band_in_HSE06_eV": 0.89}, {"transition": "(+1/0)", "above_valence_band_eV": {"HSE06": 2.21, "PBE0": 2.59, "r2SCAN": 1.32, "r2SCAN_in_the_large_cell": 1.31}, "below_conduction_band_in_HSE06_eV": 1.99}]}}, "states": [{"method": "HSE06", "charge": 4, "stable_for_fermi_levels_eV": [0.0, 1.97], "net_spin_μB": 0, "structure": "One Ga lies between the sites, with 4 O at 1.80 to 2.03 Å. One Ga lies between the sites, with 4 O at 1.80 to 2.03 Å. A 4-fold site of Ga is empty, 1.03 Å from the Ga and 6.98 Å from the Ga. A 4-fold site of O is empty, 2.88 Å from the Ga and 5.21 Å from the Ga. A 4-fold site of Ga is empty, 6.98 Å from the Ga and 1.03 Å from the Ga. A 4-fold site of O is empty, 5.21 Å from the Ga and 2.88 Å from the Ga.", "energy_eV": {"HSE06": 1127.669}, "of_which_Kumagai_Oba_correction_eV": 1.669, "nearest_atoms": ["Ga 3.25 -0.79 -2.19", "Ga -3.25 0.79 2.19", "O -1.98 0.79 3.46", "O 1.98 -0.79 -3.46", "O 3.37 -2.32 -1.27", "O -3.37 2.32 1.27", "O 3.36 0.75 -1.25", "O -3.36 -0.75 1.25", "O 5.28 -0.77 -2.24", "O -5.28 0.77 2.24", "Ga 0.86 -2.39 1.13", "Ga -0.87 2.39 -1.13", "Ga 1.10 0.97 1.32", "Ga -1.10 -0.97 -1.32", "O 0.89 2.00 -0.30", "O -0.89 -2.00 0.30", "O -0.60 0.67 -2.04", "O 0.60 -0.67 2.04", "O 4.17 -2.27 -4.24", "O -4.17 2.27 4.24", "O -4.15 -0.74 4.24", "O 4.15 0.74 -4.24"], "next_state_found": {"method": "HSE06", "higher_by_eV": {"HSE06": 0.04}, "net_spin_μB": 0, "structure": "A 4-fold site of O is empty. A 4-fold site of O is empty. The two empty sites are 3.04 Å apart. Of the host's other atoms, these have drawn together: Ga–O from 3.30 to 2.06 Å, Ga–Ga from 3.62 to 2.82 Å, Ga–Ga from 3.62 to 2.82 Å and Ga–O from 3.30 to 2.05 Å."}}, {"method": "HSE06", "charge": 3, "stable_for_fermi_levels_eV": null, "net_spin_μB": 1, "structure": "One Ga lies between the sites, with 3 O at 1.82 to 2.09 Å. A 4-fold site of Ga is empty, 1.05 Å from the Ga. A 3-fold site of O is empty, 1.72 Å from the Ga. A 4-fold site of O is empty, 2.91 Å from the Ga. Its largest moments, in μB, are 0.46 on Ga.", "energy_eV": {"HSE06": 1130.207}, "of_which_Kumagai_Oba_correction_eV": 0.924}, {"method": "HSE06", "charge": 2, "stable_for_fermi_levels_eV": [1.97, 2.94], "net_spin_μB": 0, "structure": "A 3-fold site of O is empty. A 3-fold site of O is empty. The two empty sites are 2.95 Å apart. Of the host's other atoms, these have drawn together: Ga–Ga from 3.04 to 2.53 Å.", "energy_eV": {"HSE06": 1131.603}, "of_which_Kumagai_Oba_correction_eV": 0.373, "nearest_atoms": ["Ga 0.05 -0.38 -1.21", "Ga 0.29 2.08 -0.70", "Ga -2.88 0.77 -1.39", "Ga 0.29 -2.46 2.41", "Ga 0.31 0.94 2.43", "O 0.17 -0.75 3.49", "O -0.17 0.73 -3.59"], "next_state_found": {"method": "HSE06", "higher_by_eV": {"HSE06": 0.04}, "net_spin_μB": 0, "structure": "A 3-fold site of O is empty. A 4-fold site of O is empty. The two empty sites are 2.96 Å apart. Of the host's other atoms, these have drawn together: Ga–Ga from 3.04 to 2.54 Å and O–Ga from 3.30 to 2.23 Å."}}, {"method": "HSE06", "charge": 1, "stable_for_fermi_levels_eV": null, "net_spin_μB": 1, "structure": "A 3-fold site of O is empty. A 3-fold site of O is empty. The two empty sites are 2.95 Å apart. Its largest moments, in μB, are 0.30 on Ga, 0.13 on Ga and 0.10 on Ga.", "energy_eV": {"HSE06": 1135.048}, "of_which_Kumagai_Oba_correction_eV": 0.045}, {"method": "HSE06", "charge": 0, "stable_for_fermi_levels_eV": [2.94, 4.2], "net_spin_μB": 0, "structure": "A 3-fold site of O is empty. A 3-fold site of O is empty. The two empty sites are 3.00 Å apart. Of the host's other atoms, these have drawn together: Ga–Ga from 3.04 to 2.50 Å and Ga–Ga from 3.04 to 2.50 Å.", "energy_eV": {"HSE06": 1137.482}, "of_which_Kumagai_Oba_correction_eV": 0, "nearest_atoms": ["Ga -1.31 -1.25 1.20", "Ga 1.31 1.25 -1.19", "Ga -1.31 1.26 1.20", "Ga 1.31 -1.26 -1.20", "Ga 1.69 0.00 1.82", "Ga -1.69 0.00 -1.82"], "next_state_found": {"method": "HSE06", "higher_by_eV": {"HSE06": 0.13}, "net_spin_μB": 0, "structure": "A 3-fold site of O is empty. A 3-fold site of O is empty. The two empty sites are 2.81 Å apart. Of the host's other atoms, these have drawn together: Ga–Ga from 3.04 to 2.52 Å and Ga–Ga from 3.04 to 2.52 Å."}}, {"method": "HSE06", "charge": -1, "stable_for_fermi_levels_eV": null, "net_spin_μB": 1, "structure": "A 3-fold site of O is empty. A 3-fold site of O is empty. The two empty sites are 2.85 Å apart. Of the host's other atoms, these have drawn together: Ga–Ga from 3.04 to 2.47 Å. Its largest moments, in μB, are 0.33 on Ga and 0.16 on Ga.", "energy_eV": {"HSE06": 1142.766}, "of_which_Kumagai_Oba_correction_eV": 0.221}], "search": {"charges_tried": [-2, -1, 0, 1, 2, 3, 4], "r2SCAN_relaxations_in_the_small_cell": 554, "r2SCAN_relaxations_in_the_main_cell": 68, "HSE06_relaxations": 25}, "host_crystal": {"lattice": "relaxed in r²SCAN", "primitive_cell_Å": ["0.0000 3.0389 0.0000", "-1.3883 0.0000 5.6397", "6.1273 -1.5195 0.0024"], "atoms_Å": ["Ga 0.7000 0.0000 1.6630", "Ga 4.0390 1.5195 3.9792", "Ga 3.9246 0.0000 1.0480", "Ga 0.8144 1.5195 4.5941", "O 1.1667 0.0000 3.4363", "O 3.5723 1.5195 2.2059", "O 2.0360 0.0000 0.3591", "O 2.7030 1.5195 5.2830", "O 5.0319 0.0000 4.2674", "O -0.2929 1.5195 1.3748"], "static_permittivity_in_r2SCAN_xx_yy_zz": [10.2, 10.4, 12.2], "supercells": {"small": {"atoms": 80, "nearest_image_Å": 9.5}, "main": {"atoms": 170, "nearest_image_Å": 12.6, "matrix": [[-2, -2, -1], [-4, 1, 0], [1, -1, -2]], "k_point": [0.23, -0.188, -0.083]}, "large": {"atoms": 340, "nearest_image_Å": 16.3}}}, "notes_on_the_results": {"notes_with_values_in_HSE06_unless_they_name_another_method": ["v_O–v_O(+4) was, in r²SCAN, 0.30 eV lower with its parts further apart, which isn't counted.", "v_O–v_O(+4) was, in HSE06, 0.26 eV lower with its parts further apart, which isn't counted.", "In HSE06 the host traps a hole by itself, 0.24 eV from the band's edge, so a further one that a defect holds no more than 0.05 eV deeper isn't counted."]}, "run_times": ["search of many r²SCAN relaxations, four at a time, in the small cell, 11 runs (78 to 79 atoms): 842 to 2,228 s each on 16 vCPUs (AMD EPYC, Intel Xeon).", "r²SCAN relaxation, in the main cell, 69 runs: 52 to 368 s each on 8 vCPUs (AMD EPYC, Intel Xeon).", "HSE06 band edges, in the primitive cell (10 atoms): 16 s on 32 vCPUs (AMD EPYC).", "r²SCAN band edges, in the primitive cell, 2 runs (10 atoms): 4 to 44 s each on 32 vCPUs (AMD EPYC).", "HSE06 relaxation, in the main cell, 23 runs: 6 to 17 s each on one H100.", "r²SCAN relaxation, in the large cell: 58 s on 32 vCPUs (AMD EPYC).", "r²SCAN relaxation, in the large cell, 3 runs: 6 to 8 s each on one H100.", "PBE0 relaxation, in the main cell, 4 runs: 6 to 7 s each on one H100.", "PBE0 band edges, in the primitive cell (10 atoms): 13 s on 32 vCPUs (AMD EPYC).", "HSE06 relaxation, in the main cell, 3 runs: 219 to 1,152 s each on 16 vCPUs (Intel Xeon).", "HSE06 band edges, in the primitive cell (10 atoms): 73 s on 16 vCPUs (Intel Xeon).", "PBE0 band edges, in the primitive cell (10 atoms): 32 s on 16 vCPUs (Intel Xeon)."]}